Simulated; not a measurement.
{"formula": "CuGa2Se3Cl", "space_group": "Cm", "property": "electric field gradients and quadrupole couplings", "method": {"name": "r²SCAN+rVV10", "program": "dft", "known_error": "In our tests on 74 crystals, 83 quadrupole couplings of various elements lay typically 10% from the measured ones, and within 25% four times in five, though small ones can be far off."}, "notes": ["The gradients are for atoms at rest. Vzz is the tensor's principal value of largest size. A coupling is the size of eQVzz/h, for the isotope's tabulated quadrupole moment Q (Stone, IAEA, INDC(NDS)-0833, 2021). A site's number counts its element's sites in the structure's order.", "The remaining notes are on the crystal's structure and ground state.", "r²SCAN binds monovalent Cu in halides too weakly against divalent Cu and the metal, by 0.3 to 0.5 eV for each Cu atom in our tests against measurement. So it makes the real CuCl, CuBr and CuI unstable, and halides with less Cu too stable.", "r²SCAN+rVV10 puts Cu's and Ag's filled d levels too high, so such a compound's gap is typically 0.6 to 1.1 eV too narrow, and can close."], "caution": "Some of these results are doubtful; see the notes after them.", "values": {"sites": {"Cu": {"Vzz_1e21_V_per_m2": 1.9, "asymmetry": 0.9, "Vzz_axis": "along a (towards a neighbouring Cl)", "isotope": "63Cu", "quadrupole_coupling_size_MHz": 10.1, "highest_NQR_line_MHz": 5.69}, "Ga1": {"Vzz_1e21_V_per_m2": -1.77, "asymmetry": 0.28, "isotope": "69Ga", "quadrupole_coupling_size_MHz": 7.33, "highest_NQR_line_MHz": 3.71}, "Ga2": {"Vzz_1e21_V_per_m2": 3.12, "asymmetry": 0.82, "isotope": "69Ga", "quadrupole_coupling_size_MHz": 12.9, "highest_NQR_line_MHz": 7.14}, "Se1": {"Vzz_1e21_V_per_m2": -20.9, "asymmetry": 0.57}, "Se2": {"Vzz_1e21_V_per_m2": -18.8, "asymmetry": 0.25}, "Se3": {"Vzz_1e21_V_per_m2": -23.6, "asymmetry": 0.6}, "Cl": {"Vzz_1e21_V_per_m2": 15.9, "asymmetry": 0.58, "isotope": "35Cl", "quadrupole_coupling_size_MHz": 31.4, "highest_NQR_line_MHz": 16.6}}}, "structure": {"cell": {"a": 12.69, "b": 3.849, "c": 6.833, "beta": 98.92}, "sites": [["Cu", "2a", 0, 0, 0], ["Ga", "2a", 0.2477, 0, 0.7411], ["Ga", "2a", 0.4921, 0, 0.4877], ["Se", "2a", 0.4384, 0, 0.8122], ["Se", "2a", 0.6879, 0, 0.5351], ["Se", "2a", 0.9277, 0, 0.297], ["Cl", "2a", 0.1881, 0, 0.0303]], "relaxed_in": "r²SCAN+rVV10", "starting_structure": "a calculated one, made by putting other elements into a structure from the Materials Project or the Crystallography Open Database and relaxing it with the learned potential PET-OMat"}, "ground_state": {"method": "r²SCAN+rVV10", "program": "dft", "energy_above_hull_meV_per_atom": 31, "magnetic_order": "none"}, "notes_on_the_results": {"notes": ["By Löwdin's projections, Cu's d orbitals hold 9.83 electrons, and dxy + dx²−y² − (dxz + dyz)/2 − dz² is 0.00, with z along the axis of Vzz. These counts move charge from anions to cations, so they compare only between sites with like neighbours, and to about 0.03 electron. A positive imbalance makes Vzz more positive, but uneven p orbitals, which aren't counted, often outweigh it.", "Where the asymmetry is near 1, Vzz's sign and axis say little."]}, "run_times": {"this_property": ["r²SCAN+rVV10 single point with electric field gradients (7 atoms, 240 k-points): 74 s on 4 vCPUs (Intel Xeon).", "r²SCAN+rVV10 single point (7 atoms, 240 k-points): 72 s on 4 vCPUs (Intel Xeon).", "Together these used 9.7 vCPU-minutes."]}}